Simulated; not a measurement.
{"formula": "C10H22Cl4Se2Sn", "space_group": "C2/c", "property": "relaxed structure and formation energy", "method": {"name": "r²SCAN+rVV10", "program": "dft", "known_error": "On molecular and organic crystals with hydrogen in our tests, none with a Hubbard U, it put 14 formation energies 0.1 eV per atom below their measured enthalpies, and made volumes 5% too small, on average. Its competing phases and elements may have used any of our builds. Put on one zero, their energies agreed within 0.13 meV per atom in nine of ten, but about one magnetic run in fifty ended in another state."}, "notes": ["The values with spin–orbit coupling rest on a further run, with no atom moved. All the others leave it out.", "The hull is built from a list of measured and predicted phases of these elements, in the same method. Most of those were relaxed by a learned potential and then loosely by DFT, which in a few left the potential's cell as it was.", "The formation energy leaves out zero-point energy, which matters with so much hydrogen.", "The cohesive energy is relative to free atoms, and not to free molecules.", "The groups are judged by their atoms' distances, and leave out bonds to metals.", "A label such as C1 counts that element's sites, in the structure's order.", "Our list of phases has no other structure of this formula, so none was compared.", "In a crystal of molecules, the gap in r²SCAN+rVV10 was typically 35 to 45% narrower than by G₀W₀ in our tests."], "values": {"formation_energy_eV_per_atom": -0.301, "energy_above_hull_meV_per_atom": 32, "cohesive_energy_eV_per_atom": 3.96, "band_gap_eV": 3.23, "gap_is_direct": true, "least_direct_gap_eV": 3.23, "density_g_per_cm3": 2.13, "volume_Å3_per_atom": 11.23, "magnetic_order": "none", "formation_energy_with_spin_orbit_eV_per_atom": -0.301, "band_gap_with_spin_orbit_eV": 3.23, "least_direct_gap_with_spin_orbit_eV": 3.23, "covalent_groups_of_non_metals_per_formula_unit": {"C10H22Se2": 1}, "dimensions_of_bonding": 0, "is_polar": false, "nearest_neighbours_Å": {"C–H": 1.09, "C–Se": 1.96, "Sn–Cl": 2.41}, "neighbours": {"Sn": "4 Cl (2 at 2.41 and 2 at 2.45 Å) and 2 Se at 2.75 Å [SnCl₄Se₂ octahedron, angles 80 to 98°]", "C1 and C5": "2 H at 1.09 Å (108 to 109° apart), 1 C at 1.51 to 1.52 Å and 1 Se at 1.96 to 1.97 Å (C–C–Se 111 to 116°)", "C2": "3 H at 1.09 Å and 1 C at 1.52 Å", "C3 and C4": "2 H at 1.09 to 1.10 Å (106° apart) and 2 C at 1.52 Å (C–C–C 111 to 115°)", "H1, H2, H3, H4, H5, H6, H7, H8, H9, H10 and H11": "1 C at 1.09 to 1.10 Å", "Se": "2 C at 1.96 and 1.97 Å (100° apart) and 1 Sn at 2.75 Å", "Cl1 and Cl2": "1 Sn at 2.41 to 2.45 Å"}, "lowest_mixture_of_other_formulas": [{"formula": "CH4", "space_group": "I-43m", "share_of_atoms": 0.705, "formation_energy_eV_per_atom": -0.258, "structure_is_from": "the Materials Project"}, {"formula": "SnCl4", "space_group": "P2_1/c", "share_of_atoms": 0.128, "formation_energy_eV_per_atom": -1.183, "structure_is_from": "the Materials Project"}, {"formula": "C", "share_of_atoms": 0.115}, {"formula": "Se", "share_of_atoms": 0.051}], "energy_above_that_mixture_meV_per_atom": 32}, "measured": ["Measured at 120 K: a = 9.186 Å, b = 11.811 Å, c = 17.178 Å and β = 102.43° (Chemistry of Materials, 2012; COD 4001706). The relaxed volume is 3.7% smaller. In the measured cell, the relaxed fractional coordinates put every atom but H within 0.26 Å of its measured place, and every H within 0.40 Å. A measured place of H is often rough, above all where it was found with X-rays, which hardly see H and put it too near the atom that it is bonded to.", "Measured: volume 11.67 Å³/atom (120 K, diffraction)."], "structure": {"cell": {"a": 9.131, "b": 11.59, "c": 16.874, "beta": 101.06}, "sites": [["Sn", "4e", 0, 0.0622, 0.25], ["C", "8f", 0.0345, 0.2374, 0.7945], ["C", "8f", 0.1524, 0.4019, 0.9864], ["C", "8f", 0.1816, 0.4583, 0.3767], ["C", "8f", 0.232, 0.4902, 0.4653], ["C", "8f", 0.2383, 0.1435, 0.6519], ["H", "8f", -0.0004, 0.3154, 0.822], ["H", "8f", 0.0313, 0.4111, 0.9683], ["H", "8f", 0.0627, 0.4359, 0.3654], ["H", "8f", 0.1561, 0.2349, 0.8059], ["H", "8f", 0.1472, 0.0056, 0.0214], ["H", "8f", 0.1772, 0.3842, 0.0511], ["H", "8f", 0.1864, 0.3268, 0.9552], ["H", "8f", 0.1919, 0.4668, 0.8389], ["H", "8f", 0.2124, 0.4177, 0.5036], ["H", "8f", 0.2185, 0.336, 0.285], ["H", "8f", 0.2578, 0.2793, 0.3847], ["Se", "8f", 0.0234, 0.1105, 0.6414], ["Cl", "8f", 0.0537, 0.1989, 0.1519], ["Cl", "8f", 0.2365, 0.4557, 0.6848]], "relaxed_in": "r²SCAN+rVV10", "before_relaxation": {"source": "a measured one from the Crystallography Open Database", "space_group": "C2/c", "cell": {"a": 9.186, "b": 11.811, "c": 17.178, "beta": 102.43}, "sites": [["Sn", "4e", 0, 0.079, 0.25], ["C", "8f", 0.0327, 0.2161, 0.794], ["C", "8f", 0.1486, 0.3999, 0.9854], ["C", "8f", 0.1786, 0.4745, 0.3719], ["C", "8f", 0.2294, 0.4983, 0.46], ["C", "8f", 0.241, 0.1239, 0.659], ["H", "8f", 0.0045, 0.2878, 0.8167], ["H", "8f", 0.0407, 0.4105, 0.9677], ["H", "8f", 0.0704, 0.4578, 0.3604], ["H", "8f", 0.1427, 0.2153, 0.802], ["H", "8f", 0.1619, 0.0129, 0.0275], ["H", "8f", 0.1744, 0.3928, 0.0435], ["H", "8f", 0.1787, 0.3311, 0.9611], ["H", "8f", 0.1931, 0.4563, 0.842], ["H", "8f", 0.2106, 0.4309, 0.4906], ["H", "8f", 0.2147, 0.3631, 0.2839], ["H", "8f", 0.2461, 0.3062, 0.3706], ["Se", "8f", 0.0272, 0.09, 0.6455], ["Cl", "8f", 0.0544, 0.2113, 0.1555], ["Cl", "8f", 0.2406, 0.4384, 0.682]]}}, "notes_on_the_results": {"notes": ["DFT reaches this structure both by itself and after a learned potential has taken the relaxation's first steps. No distortion of lower symmetry was looked for, except any that an order of spins or orbitals brings, so the crystal may be unstable against one.", "The strongest bonds, judged by their lengths, form separate SnC₁₀H₂₂Se₂Cl₄ groups, and the shortest contact between those is H–H at 2.36 Å. Between atoms other than H it is C–Cl at 3.41 Å.", "The formation energy is relative to grey Sn, graphite, H₂ molecules, trigonal Se and Cl₂ molecules.", "No moments survive from a start with parallel spins.", "The band gap is direct, at the zone-boundary point k = (0, 1, 0). Here k is in the reciprocal axes of the conventional cell."]}, "run_times": {"relaxation_and_ground_state": ["The learned potential PET-MAD, first guess at the structure, which DFT may not use (78 atoms): 28 s on 4 vCPUs (AMD EPYC).", "r²SCAN+rVV10 single point, 3 runs (78 atoms): from 6 s (9 k-points) to 13 s (12 k-points, spin-polarised) on 16 vCPUs, summing to 28 s.", "r²SCAN+rVV10 relaxation, 3 runs (78 atoms): from 15 s (50 k-points, 2 steps) to 45 s (9 k-points, 10 steps) on 16 vCPUs, summing to 87 s.", "r²SCAN+rVV10 single point with band energies, 2 runs (78 atoms, 12 k-points): 15 s (bands at 54 k-points) and 25 s (bands at 33 k-points) on 16 vCPUs.", "r²SCAN+rVV10+SOC single point with band energies (78 atoms, 9 k-points, bands at 8 k-points): 36 s on 16 vCPUs (Intel Xeon).", "Together these used 53 vCPU-minutes."]}}